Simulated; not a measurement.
{"formula": "La3N2Se", "space_group": "Cmcm", "property": "magnetic ordering temperature, exchange couplings and magnons", "method": {"name": "r²SCAN linear response, with a classical Monte Carlo", "program": "The DFT code and UppASD 6.0.2"}, "notes": ["The spins are turned slightly, with all the electrons free to relax, and the energy is mapped on E = −Σ J e·e over pairs of unit vectors, so a positive J favours parallel spins.", "The response is on a k-mesh of 400 points, with 132 empty bands and a smearing of 0.1 eV.", "The model leaves out anisotropy, which can hold a collinear order against a small gain.", "The Curie–Weiss temperature is much rougher than an ordering temperature, and can have the wrong sign where couplings compete.", "A coupling's neighbours are the number of such pairs that an atom of its first site has, on average.", "An element's sites are numbered as they come in the structure."], "caution": "Some of these results are doubtful; see the notes after them.", "structure": {"cell": {"a": 4.041, "b": 13.482, "c": 10.062}, "sites": [["La", "4c", 0, 0.0647, 0.25], ["La", "8f", 0, 0.3801, 0.0631], ["N", "4a", 0, 0, 0], ["N", "4c", 0, 0.4729, 0.25], ["Se", "4c", 0, 0.7486, 0.25]], "relaxed_in": "r²SCAN", "starting_structure": "a calculated one from the Alexandria database"}, "values": {"curie_temperature_K": null, "mean_field_temperature_K": null, "curie_weiss_temperature_K": 102, "model_keeps_the_order": false, "magnon_bandwidth_meV": null, "mean_spins_with_what_they_induce_μB": {"La1": 0.11, "La2": 0.38}, "chief_couplings": [{"pair": "La2–La2", "distance_Å": 3.47, "neighbours": 1, "J_meV": 2.9}, {"pair": "La2–La2", "distance_Å": 3.76, "neighbours": 1, "J_meV": 0.77}, {"pair": "La2–La2", "distance_Å": 4.04, "neighbours": 2, "J_meV": 2.98}, {"pair": "La2–La2", "distance_Å": 4.24, "neighbours": 2, "J_meV": 4.2}, {"pair": "La2–La2", "distance_Å": 6.3, "neighbours": 1, "J_meV": 1.34}, {"pair": "La2–La2", "distance_Å": 6.46, "neighbours": 4, "J_meV": 1.38}, {"pair": "La1–La2", "distance_Å": 3.72, "neighbours": 4, "J_meV": 0.21}, {"pair": "La1–La2", "distance_Å": 3.82, "neighbours": 4, "J_meV": 1.32}, {"pair": "La1–La2", "distance_Å": 4.65, "neighbours": 2, "J_meV": 0.95}, {"pair": "La1–La1", "distance_Å": 4.04, "neighbours": 2, "J_meV": 0.1}]}, "ground_state": {"method": "r²SCAN", "program": "dft", "energy_above_hull_meV_per_atom": 59, "magnetic_order": "ferromagnetic"}, "notes_on_the_results": {"notes": ["No d or f shell in it has a moment of over 0.25 μB, so the model takes the atoms with the largest moments for its spins. Such moments needn't act as rigid spins, so its temperatures may be far off.", "In this calculation it is a metal.", "All of one atom's couplings add up to: La1 +8.38, La2 +29.2 meV. The model fades them out between 7 and 14 Å, and each sum is of the faded ones, though the chief couplings are given whole.", "Cooled in UppASD, the model ends in a spiral with a period of about 24 Å, 0.34 meV per spin below this order. That gain is 3.0% of the cooled state's energy. In that state the La2–La2 pairs at 3.47 Å that are parallel in this order have a mean cosine of −0.09, and the La2–La2 pairs at 5.33 Å that are parallel in this order have a mean cosine of −0.09.", "In a classical Monte Carlo (UppASD) the cooled state orders at 70 K, against 104 K in mean field. Since that state isn't the collinear order that was calculated, neither of its temperatures is given as a value. Couplings from small turns may not hold so far from the calculated order, so they suggest only that turning some spins would lower it. Moments this small change their size as they turn, which the model leaves out, so the temperatures may be wrong by a factor of two or more.", "The remaining notes are on the crystal's structure and ground state.", "The crystal lies 59 meV per atom above another structure of this formula, one from OQMD in space group P-3m1.", "DFT often gives a metal weak moments that the real one lacks, so this one's may not be real."]}, "run_times": {"this_property": ["r²SCAN single point (12 atoms, 81 k-points, spin-polarised, light settings): 26 s on 4 vCPUs (Intel Xeon).", "r²SCAN single point with exchange couplings (12 atoms, 400 k-points, spin-polarised): 1.8 h on 16 vCPUs (Intel Xeon).", "UppASD, classical Heisenberg Monte Carlo temperature scan with the model's ground state (6 spins and 766 couplings per cell, supercells of some thousands of spins): 87 s on 16 vCPUs (AMD EPYC).", "Together these used 29 vCPU-hours."]}}